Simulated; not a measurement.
{"formula": "Na3Tl2NiO6", "space_group": "C2/m", "property": "magnetic ground state among collinear orders", "method": {"name": "r²SCAN+U (U = 2.4 eV on Ni)", "program": "dft", "known_error": "On oxides and halides with a U in our tests, it told rightly whether a magnet has a net moment or is an antiferromagnet in 158 of 184, missed measured ordered moments by 0.3 μB on average, and gave an order to 10 of 11 that really have none. Its competing phases and elements may have used any of our builds. Put on one zero, their energies agreed within 0.13 meV per atom in nine of ten, but about one magnetic run in fifty ended in another state."}, "notes": ["The moments are spins alone, and a site's is that within a sphere whose radius is about 0.4 of its atom's shortest bond.", "A label such as O1 counts that element's sites, in the structure's order.", "The values with spin–orbit coupling rest on a further run, with no atom moved and the spins started along c. All the others leave it out.", "In our tests on oxides, the gap in r²SCAN with a U missed measured ones by 0.5 eV on average, and was about as often too wide as too narrow."], "caution": "Some of these results are doubtful; see the notes after them.", "values": {"magnetic_order": "antiferromagnetic", "kind_of_order_is_decided_in_this_method": true, "net_moment_μB_per_formula_unit": 0.0, "site_moments_μB": {"Ni": [1.07, -1.07], "O1": [0.09, -0.09]}, "with_spin_orbit": {"sizes_of_spin_moments_μB": {"Ni": 1.07}}, "without_it_on_the_same_k_points": {"sizes_of_spin_moments_μB": {"Ni": 1.07}}, "list_of_orders": [{"order": "the ground state's order (spins opposed in all of the Ni–Ni pairs at 5.57 Å, half at 5.64 Å and none at 5.68 Å)", "energy_meV_per_magnetic_atom": -1.2}, {"order": "spins opposed in all of the Ni–Ni pairs at 5.57 Å, half at 5.64 Å and all at 5.68 Å", "energy_meV_per_magnetic_atom": -0.7}, {"order": "spins opposed in none of the Ni–Ni pairs at 5.57 Å, none at 5.64 Å and all at 5.68 Å", "energy_meV_per_magnetic_atom": -0.7}, {"order": "spins opposed in none of the Ni–Ni pairs at 5.57 Å, all at 5.64 Å and all at 5.68 Å", "energy_meV_per_magnetic_atom": -0.3}, {"order": "parallel spins", "energy_meV_per_magnetic_atom": 0}]}, "structure": {"cell": {"a": 5.571, "b": 9.819, "c": 5.68, "beta": 108.54}, "sites": [["Na", "2a", 0, 0, 0], ["Na", "4g", 0, 0.3373, 0], ["Tl", "4h", 0, 0.1689, 0.5], ["Ni", "2d", 0, 0.5, 0.5], ["O", "4i", 0.2837, 0, 0.7007], ["O", "8j", 0.2291, 0.3477, 0.7196]], "relaxed_in": "r²SCAN+U (U = 2.4 eV on Ni)", "starting_structure": "a calculated one from the Alexandria database"}, "ground_state": {"method": "r²SCAN+U", "program": "dft", "energy_above_hull_meV_per_atom": 51}, "notes_on_the_results": {"notes": ["By their coarse meshes of k-points, the list's energies can be several meV off.", "Spins are opposed in all of the Ni–Ni pairs at 5.57 Å and in half at 5.64 Å. The spins form alternating (110) layers, 4.7 Å apart.", "This is the lowest state found from seven collinear starts. The list's distances and energies, per Ni, are from rougher runs with fewer k-points, on the structure relaxed from parallel spins. With the full k-points, and relaxed only where that promised a gain, this state lies 1.2 meV per Ni below parallel spins. Relaxing this order promised next to no gain, so its structure is the one to which the parallel start relaxed. The list leaves out further states, from +0.3 up.", "The electrons with a U may settle in several states, and this is the lowest that a search found in this cell."]}}